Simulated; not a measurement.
{"material": "amorphous Y₀.₇Ti₀.₃O₁.₄₁N₀.₁₆ on GaN", "family": "amorphous insulators on GaN and silicon carbide", "design": {"channel": "GaN", "host": "Y", "guest": "Ti", "share": 0.3, "nitrogen": 0.1}, "what": "band alignment of amorphous Y₀.₇Ti₀.₃O₁.₄₁N₀.₁₆ on GaN(0001)", "method": "The line-up is the mean of 10 stacks in r²SCAN, and the insulator's edges are the median of 6 vibrating cells in dielectric-dependent PBE0. All were quenched with the learned potential PET-MAD. The channel's edges are HSE06's, with spin–orbit coupling. The code is our DFT code, but for the channel's lattice and spin–orbit shift and the permittivity, which are VASP's. The interfaces are abrupt, with no interlayer. A stack has a gap if r²SCAN gives it over 0.3 eV at its one k-point. The others are averaged in, and the barriers are unsound if they are the majority. The optical permittivity is from r²SCAN in VASP.", "check_against_measurements": {"summary": "Barriers for holes were compared with 18 photoemission values from three groups, mostly of simple oxides on GaN. A change of insulator within one group's values was 0.63 eV off, against 1.03 eV for predicting no change, but among the metal oxides alone it was hardly better than predicting no change. Barriers for electrons failed the same check (1.6 eV off, no better than no change), and oxynitrides, the interface's own dipole and the other properties are unchecked.", "properties": {"barrier for holes": {"bar": "missed, with an error in a change of 0.63 eV, where 0.5 was allowed and predicting no change gives 1.03", "least_change_taken_as_resolved": "0.65 eV"}}, "failed": {"barrier for electrons": "an error in a change of 1.63 eV, against a bar of 0.50 and 1.60 for predicting no change"}}, "known_limit": "Against 12 measured cases on GaN and SiC, ten of this method's conduction edges were within about 0.8 eV, as often high as low. MgO's was about 3 eV too low, and that of an oxide of Al and Ti 1.5 eV too high. So a change in the barrier for electrons between insulators was no better than predicting none.", "caveats": ["By our own rule, a cell is partly crystallised if its cations' strongest Bragg peak is over half a perfect crystal's. Glassy ones have 0.15 to 0.4 of it, and some lie between.", "The hybrid's gaps of these glasses can miss those of real films by about 2 eV either way. Silica's is 9.9 eV against a measured 8.9 (Afanas'ev and Stesmans, 2000), and MgO's barriers on GaN are 2.3 eV for holes and 0.1 for electrons, against a measured 1.2 and 2.8 (Supardan and colleagues, 2019)."], "percent_of_stacks_with_a_gap": 100.0, "channel_gap_ev": 3.154, "values": {"electron_barrier_ev": 1.159, "hole_barrier_ev": 0.544, "insulator_gap_ev": 4.857, "density_g_cm3": 4.615, "optical_permittivity": 4.257}, "standard_errors_of_sampling": {"electron_barrier_ev": 0.101, "hole_barrier_ev": 0.126, "insulator_gap_ev": 0.096, "density_g_cm3": 0.032, "optical_permittivity": 0.036}, "partly_crystallised_but_counted_with_the_rest": {"stacks": "0 of 10", "cells_of_the_glass": "0 of 6"}, "definitions": "The barrier for holes is the channel's valence edge less the insulator's, and that for electrons is the insulator's conduction edge less the channel's. By our own rule, the glass's valence edge passes over one filled level for every 20 anions, which in oxides usually puts it 0.2 to 0.7 eV under the highest, and with nitrogen can put it further. Its conduction edge passes over up to as many empty levels that are spread over fewer than ten atoms.", "run_times": ["r²SCAN and HSE06 on the channel's crystal in our DFT code (4 atoms): 11 s on 16 vCPUs (Intel Xeon).", "melt, quench and vibrations of the glass with PET-MAD, 6 runs (103 atoms): 1,602 to 2,187 s each on 4 vCPUs (AMD EPYC).", "r²SCAN relaxation of the glass in our DFT code, 6 runs (103 atoms): 245 to 1,110 s each on 16 vCPUs (AMD EPYC, Intel Xeon).", "levels of the glass in our DFT code, once with HSE06 and twice with dielectric-dependent PBE0, 6 runs (103 atoms): 384 to 641 s each on 16 vCPUs (Intel Xeon).", "melt and quench of the insulator on the channel with PET-MAD, 10 runs (282 atoms): 990 to 2,743 s each on 16 vCPUs (AMD EPYC).", "r²SCAN relaxation of the stack in our DFT code, 10 runs (372 atoms): 400 to 1,207 s each on 16 vCPUs (AMD EPYC, Intel Xeon)."]}